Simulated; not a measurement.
{"formula": "RbAuTe", "space_group": "Pmma", "property": "lattice thermal conductivity", "of": {"temperature_K": 300}, "method": {"name": "the phonons' Boltzmann equation with three-phonon, four-phonon and isotope scattering, and wave-like tunnelling between branches, on forces from r²SCAN+rVV10", "program": "The DFT code, phono3py 4.13 and FourPhonon 1.3, with our own scripts for the force constants", "known_error": "In our test of r²SCAN near 300 K on 7 crystals with such strongly damped phonons, it was typically a factor of 1.4 from the measured value, and mostly too low."}, "notes": ["The conductivity is a mean over directions, for the perfect lattice as it is at 0 K, whether or not that survives to this temperature.", "The force constants were fitted to the forces in 156 randomly displaced supercells, with Born charges found by perturbation theory with r²SCAN.", "The strongest bonds set the cubic forces' share, which says little of a loosely held atom.", "The carriers' medians are weighted by the heat that each mode carries, and that of the free path needn't be the product of the other two. These medians follow whichever modes still carry the heat, so more scattering can raise them.", "The carriers' speed along a direction is only its part that way, and the figures that name no direction are of the mean.", "Branches are counted from the lowest at each wavevector.", "The phonons' mesh has 2,145 wavevectors, and a listed mode's share of the heat is that of all its equivalent wavevectors together. The modes nearest Γ also stand for the longer waves that the mesh misses, so their shares, and those of the lowest frequencies, depend on the mesh. The four-phonon rates are sampled at random, so the lifetime and share of a mode that is scattered mostly that way can be far off.", "Tunnelling between branches is in the conductivity, and is left out of the shares of the heat and of the medians.", "Wavevectors q are in the reciprocal axes of the conventional cell.", "The values leave out spin–orbit coupling.", "The remaining notes are on the crystal's structure and ground state.", "Without spin–orbit coupling, a narrow gap in r²SCAN+rVV10 of a compound of Sb, Te, Hg or Tl can be too wide as well as too narrow.", "With spin–orbit coupling a gap in r²SCAN+rVV10 is usually too narrow, so it needn't be nearer the real one than the gap without."], "caution": "Some of these results are doubtful; see the notes after them.", "structure": {"cell": {"a": 5.821, "b": 5.03, "c": 7.258}, "sites": [["Rb", "2e", 0.25, 0, 0.2913], ["Au", "2b", 0, 0.5, 0], ["Te", "2f", 0.25, 0.5, 0.6991]], "relaxed_in": "r²SCAN+rVV10", "starting_structure": "a measured one from the Crystallography Open Database"}, "values": {"conductivity_W_per_m_K": 0.63, "conductivity_by_axis_W_per_m_K": {"a": 1.0, "b": 0.38, "c": 0.51}, "isotopically_pure_conductivity_W_per_m_K": 0.63, "conductivity_in_100_nm_grains_W_per_m_K": 0.52, "conductivity_by_axis_within_one_100_nm_grain_W_per_m_K": {"a": 0.9, "b": 0.29, "c": 0.37}, "frequency_below_which_heat_is_carried_in_100_nm_grains_cm-1": {"50%": 31, "90%": 152}, "percent_of_heat_by_the_lowest_three_branches_in_100_nm_grains": 61, "lattice_thermal_diffusivity_mm2_per_s": 0.55, "isochoric_heat_capacity_MJ_per_m3_K": 1.15, "heat_carriers": {"median_free_path_nm": 5.3, "median_speed_km_per_s": 1.1, "median_lifetime_ps": 5.6, "percent_of_heat_capacity_that_carries_half_the_heat": 2.8}, "heat_carriers_along_the_best_direction": {"median_speed_km_per_s": 1.0, "median_lifetime_ps": 3.8, "percent_of_heat_capacity_that_carries_half_the_heat": 4.9}, "heat_carriers_along_the_worst_direction": {"median_speed_km_per_s": 0.82, "median_lifetime_ps": 11, "percent_of_heat_capacity_that_carries_half_the_heat": 0.49}, "frequency_below_which_heat_is_carried_cm-1": {"50%": 26, "90%": 141}, "percent_of_heat_by_frequency_cm-1": {"0 to 20": 38, "20 to 40": 31, "40 to 60": 11, "60 to 80": 5, "80 to 100": 1, "100 to 120": 1, "120 to 140": 3, "140 to 160": 3, "160 to 180": 4, "over 180": 3}, "percent_of_heat_by_branch": {"1": 17, "2": 29, "3": 21, "4": 4, "5": 4, "6": 2, "7 to 18": 22}, "modes_that_carry_the_most_heat": [{"branch": 2, "at": "q = (0, 0, 1/11)", "equivalent_wavevectors": 2, "frequency_cm-1": 7, "speed_km_per_s": 1.7, "lifetime_ps": 180, "percent_of_heat": 2.8}, {"branch": 3, "at": "q = (0, 1/15, 0)", "equivalent_wavevectors": 2, "frequency_cm-1": 9, "speed_km_per_s": 1.9, "lifetime_ps": 100, "percent_of_heat": 2.2}, {"branch": 1, "at": "q = (0, 1/15, 1/11)", "equivalent_wavevectors": 4, "frequency_cm-1": 7, "speed_km_per_s": 1.2, "lifetime_ps": 170, "percent_of_heat": 2.2}, {"branch": 2, "at": "q = (1/13, 0, 0)", "equivalent_wavevectors": 2, "frequency_cm-1": 7, "speed_km_per_s": 1.7, "lifetime_ps": 130, "percent_of_heat": 2.1}, {"branch": 3, "at": "q = (0, 0, 1/11)", "equivalent_wavevectors": 2, "frequency_cm-1": 9, "speed_km_per_s": 2.2, "lifetime_ps": 59, "percent_of_heat": 1.6}, {"branch": 3, "at": "q = (1/13, 0, 1/11)", "equivalent_wavevectors": 4, "frequency_cm-1": 16, "speed_km_per_s": 2.4, "lifetime_ps": 26, "percent_of_heat": 1.6}, {"branch": 3, "at": "q = (1/13, 1/15, 1/11)", "equivalent_wavevectors": 8, "frequency_cm-1": 18, "speed_km_per_s": 2.3, "lifetime_ps": 15, "percent_of_heat": 1.4}, {"branch": 2, "at": "q = (0, 1/15, 1/11)", "equivalent_wavevectors": 4, "frequency_cm-1": 9, "speed_km_per_s": 1.5, "lifetime_ps": 58, "percent_of_heat": 1.3}], "heat_capacity_weighted_anharmonic_linewidth_percent_of_frequency": 4.9, "cubic_forces_at_classical_thermal_displacements_percent_of_harmonic": 26, "four_phonon_percent_of_heat_carrying_phonons_scattering": 16, "tunnelling_percent_of_conductivity": 9}, "ground_state": {"method": "r²SCAN+rVV10", "program": "dft", "energy_above_hull_meV_per_atom": 0, "magnetic_order": "none"}, "notes_on_the_results": {"notes": ["The conductivity would be 19% higher without four-phonon scattering, and 1% higher in the relaxation-time approximation.", "Our own correction for the longest sound waves, which phono3py's mesh samples poorly, gives 8% of the conductivity.", "The grains' walls are taken to scatter every phonon. The conductivity in grains includes 0.05 W/(m K) of tunnelling, which was calculated again with the walls' scattering added to the modes' widths. The values by axis within one grain include tunnelling.", "Tunnelling isn't calculated again for the mean values without four-phonon scattering and with one isotope of each element, but is held at 0.05 W/(m K).", "By the fitted force constants, the lowest optical mode at Γ is 39 cm⁻¹, moving the atoms mostly along b, with 91% of its kinetic energy on Te; and the lowest mode of the waves that double the cell, at q = (0, 0, 1/2), is 19 cm⁻¹, moving the atoms mostly along b, with 59% of its kinetic energy on Au, 25% on Te and 16% on Rb. Under 40 cm⁻¹ the fit can be off by tens of cm⁻¹, and can hide a weak instability. A mode can be low because its atoms are heavy, so these shares needn't show which atom is held most loosely.", "At 300 K its phonons are strongly damped. Heat then also shifts their frequencies, which is left out, and can change the value by a third or more.", "A separate calculation of its harmonic spectrum, by frozen waves, found no imaginary mode at its own wavevectors."]}, "run_times": {"this_property": ["Drawing of randomly displaced supercells: 1 s on 4 vCPUs (Intel Xeon).", "r²SCAN+rVV10 single point, 96 runs: from 7 s (24 atoms, 12 k-points) to 23 s (30 atoms, 18 k-points) on 16 vCPUs (AMD EPYC), summing to 19 min.", "r²SCAN+rVV10 single point, 64 runs: from 13 s (24 atoms, 6 k-points) to 28 s (24 atoms, 2×2×2 k-mesh) on 4 vCPUs (AMD EPYC), summing to 19 min.", "r²SCAN DFPT permittivity and Born charges with their ground state (6 atoms, 120 k-points, 336-point k-mesh for the density and further k-points of its own for the field's response): 59 s on 16 vCPUs (AMD EPYC).", "phono3py and FourPhonon, phonon Boltzmann transport with three-phonon scattering and randomly sampled four-phonon processes, after a fit of force constants to given forces (6 atoms, 2,145 three-phonon q-points): 5.7 min on 16 vCPUs (AMD EPYC).", "Together these used 8.1 vCPU-hours."]}}